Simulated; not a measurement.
{"formula": "Bi2CuNbO6", "space_group": "P2_1/c", "property": "relaxed structure and formation energy", "method": {"name": "r²SCAN", "program": "dft", "known_error": "On oxides and halides in our tests, it missed measured formation enthalpies by 0.07 eV per atom and volumes by 1% on average. Its competing phases and elements may have used any of our builds. Put on one zero, their energies agreed within 0.13 meV per atom in nine of ten, but about one magnetic run in fifty ended in another state."}, "notes": ["The values with spin–orbit coupling rest on a further run, with no atom moved. All the others leave it out. In our tests on four compounds of Pb, formation energies lay 0.12 eV per atom below measured enthalpies on average without the coupling, and 0.03 below with it.", "The hull is built from a list of measured and predicted phases of these elements, in the same method. Most of those were relaxed by a learned potential and then loosely by DFT, which in a few left the potential's cell as it was.", "In our tests the cohesive energies of 22 transition metals missed by 0.4 eV per atom on average, and a compound carries its elements' errors in proportion.", "Without spin–orbit coupling, which lowers free atoms of Tl, Pb, Bi and Po, the cohesive energy is too high.", "A label such as O1 counts that element's sites, in the structure's order.", "Our list of phases has no other structure of this formula, so none was compared.", "r²SCAN binds monovalent Cu in oxides too weakly against divalent Cu and the metal, by about 0.1 eV for each Cu atom in our test against measurement. So it makes Cu₂O unstable against CuO and Cu, though the real one is stable.", "r²SCAN puts Cu's and Ag's filled d levels too high, so such a compound's gap is typically 0.8 to 1.5 eV too narrow, and can close.", "With spin–orbit coupling a gap in r²SCAN is usually too narrow, so it needn't be nearer the real one than the gap without."], "values": {"formation_energy_eV_per_atom": -1.691, "energy_above_hull_meV_per_atom": 98, "cohesive_energy_eV_per_atom": 4.88, "band_gap_eV": 1.45, "gap_is_direct": false, "least_direct_gap_eV": 1.72, "density_g_per_cm3": 7.99, "volume_Å3_per_atom": 13.94, "magnetic_order": "none", "formation_energy_with_spin_orbit_eV_per_atom": -1.598, "band_gap_with_spin_orbit_eV": 1.22, "least_direct_gap_with_spin_orbit_eV": 1.22, "dimensions_of_bonding": 3, "is_polar": false, "nearest_neighbours_Å": {"Cu–O": 1.9, "Nb–O": 1.96, "Bi–O": 2.11}, "neighbours": {"Bi": "6 O at 2.11 to 2.88 Å and 1 Cu at 3.07 Å [1 more O at 3.14 Å]", "Cu": "4 O (2 at 1.90 and 2 at 2.56 Å, the nearest two 180° apart) and 2 Bi at 3.07 Å [CuO₄, flat, with angles of 84, 96 and 180°; 2 more O at 3.07 Å]", "Nb": "6 O (2 at 1.96, 2 at 2.01 and 2 at 2.03 Å) [NbO₆ octahedron, angles 86 to 94°]", "O1": "1 Cu at 1.90 Å, 1 Nb at 2.01 Å (Cu–O–Nb 150°) and 2 Bi at 2.40 and 2.88 Å", "O2": "1 Nb at 1.96 Å and 2 Bi at 2.11 and 2.59 Å", "O3": "1 Nb at 2.03 Å, 2 Bi at 2.20 and 2.37 Å and 1 Cu at 2.56 Å"}, "shortest_distances_of_other_pairs_Å": {"Bi–Nb": 3.47, "Cu–Nb": 3.78, "Bi–Bi": 3.83}, "lowest_mixture_of_other_formulas": [{"formula": "BiNbO4", "space_group": "Pnna", "share_of_atoms": 0.6, "formation_energy_eV_per_atom": -2.304, "structure_is_from": "the Materials Project"}, {"formula": "Bi2CuO4", "space_group": "P4/ncc", "share_of_atoms": 0.35, "formation_energy_eV_per_atom": -1.162, "structure_is_from": "the Materials Project"}, {"formula": "Cu", "share_of_atoms": 0.05}], "energy_above_that_mixture_meV_per_atom": 98}, "structure": {"cell": {"a": 5.682, "b": 4.978, "c": 11.25, "beta": 118.81}, "sites": [["Bi", "4e", 0.2034, 0.0383, 0.7064], ["Cu", "2a", 0, 0, 0], ["Nb", "2d", 0.5, 0, 0.5], ["O", "4e", 0.171, 0.2192, 0.4557], ["O", "4e", 0.2609, 0.7296, 0.847], ["O", "4e", 0.4231, 0.7133, 0.1315]], "relaxed_in": "r²SCAN", "before_relaxation": {"source": "a calculated one from the Alexandria database", "space_group": "P2_1/c", "cell": {"a": 5.735, "b": 5.187, "c": 11.345, "beta": 119.53}, "sites": [["Bi", "4e", 0.203, 0.0174, 0.7043], ["Cu", "2a", 0, 0, 0], ["Nb", "2d", 0.5, 0, 0.5], ["O", "4e", 0.1873, 0.2164, 0.4808], ["O", "4e", 0.2245, 0.7162, 0.8464], ["O", "4e", 0.4589, 0.7174, 0.1398]]}}, "notes_on_the_results": {"notes": ["DFT reaches this structure both by itself and after a learned potential has taken the relaxation's first steps. No distortion of lower symmetry was looked for, except any that an order of spins or orbitals brings, so the crystal may be unstable against one.", "Through its 6 O, Bi shares edges with 1 Bi, 1 Cu and 2 Nb, and corners with 4 Bi (Bi–O–Bi 109 to 118°), 2 Cu and 2 Nb. Through its 4 O, Cu shares edges with 2 Bi, and corners with 4 Bi and 4 Nb. Through its 6 O, Nb shares edges with 4 Bi, and corners with 4 Bi and 4 Cu.", "The formation energy is relative to rhombohedral Bi, fcc Cu, bcc Nb and O₂ molecules.", "No moments survive from a start with parallel spins.", "The band gap is indirect, from the zone-boundary point k = (0.5, 0, 0) to Γ. The least direct gap lies at the zone-boundary point k = (0, 0.5, 0.5). Here k is in the reciprocal axes of the conventional cell."]}, "run_times": {"relaxation_and_ground_state": ["The learned potential PET-MAD, first guess at the structure, which DFT may not use (20 atoms): 21 s on 4 vCPUs (AMD EPYC).", "r²SCAN single point, 3 runs (20 atoms): from 10 s (24 k-points) to 21 s (36 k-points, spin-polarised) on 4 vCPUs (AMD EPYC), summing to 51 s.", "r²SCAN single point (20 atoms, 144 k-points): 11 s on 16 vCPUs (AMD EPYC).", "r²SCAN relaxation, 2 runs (20 atoms): 13 s (36 k-points, 6 steps) and 14 s (24 k-points, 7 steps) on 16 vCPUs (AMD EPYC).", "r²SCAN single point with band energies (20 atoms, 36 k-points, bands at 93 k-points): 16 s on 16 vCPUs (AMD EPYC).", "r²SCAN single point with band energies (20 atoms, 36 k-points, bands at 24 k-points): 20 s on 4 vCPUs (AMD EPYC).", "r²SCAN+SOC single point with band energies, 2 runs (20 atoms, 24 k-points): 16 s (bands at 12 k-points) and 17 s (with a search for the band edges over many further k-points) on 16 vCPUs (AMD EPYC).", "Together these used 29 vCPU-minutes."]}}